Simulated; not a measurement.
{"formula": "Na2PuZr2Te6", "space_group": "C2/m", "property": "orbital make-up of the electronic states", "method": {"name": "r²SCAN+rVV10, with Löwdin's projections of the states", "program": "our DFT code", "known_error": "In our tests on 61 crystals, our DFT code and VASP agreed within 0.05 eV on a centre and 1 point on a share nine times in ten, but another choice of orbitals often changes a share by 10 to 60% of itself, and typically moves a centre by 0.1 eV, or by 0.3 for an early metal's d and 0.7 for a metal's p."}, "notes": ["Our DFT code projects the states on free atoms' orbitals, made orthogonal by Löwdin's method, and our own script averages over energy, so counts and shares are approximate.", "A shell's centre is the mean energy of the middle 80% of its filled states, over all its element's atoms, and its marks are the means around their 10% and 90% points. Its count includes its share of the bonds, so a formally empty shell has one too.", "Energies are from the Fermi level, and states are counted down to −12 eV, or −17 for Pu 6d, Zr 4d, Te 5s and Te 5p. A shell may have gaps between its marks, so its centre is a mean and needn't be a level. Weight in a distant band can pull a mark far out, and the centre too.", "In reality the 5f states of Pu are much changed by spin–orbit coupling and by correlation, which are left out, so their figures are only a rough guide.", "Densities of states are of both spins, and are converged to about 5%, except beside narrow peaks and in dips. Those at the Fermi level are averaged over about 0.1 eV, so beside a steep edge they take in its tail.", "The rest of the states lies in shells that aren't named, such as most elements' outer s, or in no orbital, as between the atoms. Most metals' empty p shells aren't projected on, so their neighbours' counts and shares take in part of that weight.", "The d shell of Pu is wide enough to take in part of the neighbours' states, so its weight in the filled states and at the Fermi level can be too high.", "These states are calculated without spin–orbit coupling, which would split Te 5p.", "The remaining notes are on the crystal's structure and ground state.", "A partly filled 5f shell has several states in r²SCAN, and a calculation can end in one that is up to 0.1 eV per atom above the lowest, with another gap and another ranking of the magnetic orders. In our tests, r²SCAN's volumes for metals with moments on plutonium ran from 6% too small to 10% too large.", "The ground state's moments on plutonium are the spins alone, without the orbital moments that spin–orbit coupling brings. The real moments on plutonium, and their order, may be quite different, and in many such metals they vanish.", "DFT can miss strong correlation in the 5f bands of plutonium, so the real states at the Fermi level may be quite different.", "r²SCAN+rVV10 can give a metal moments that are too large, or that the real one lacks, and can choose the wrong order."], "caution": "The crystal's structure or ground state is in some doubt; see the notes after the results.", "structure": {"cell": {"a": 7.242, "b": 12.792, "c": 7.853, "beta": 107.79}, "sites": [["Na", "4g", 0, 0.1573, 0], ["Pu", "2c", 0, 0, 0.5], ["Zr", "4h", 0, 0.332, 0.5], ["Te", "4i", 0.2818, 0, 0.2681], ["Te", "8j", 0.2515, 0.1757, 0.733]], "relaxed_in": "r²SCAN+rVV10", "starting_structure": "a calculated one from the Alexandria database"}, "values": {"filled_shells": {"Pu 6d": {"electrons_per_atom": 2.2, "centre_eV": null, "lower_mark_eV": null, "upper_mark_eV": -1.7}, "Pu 5f": {"electrons_per_atom": 5.5, "centre_eV": -0.92, "lower_mark_eV": -2.0, "upper_mark_eV": -0.4}, "Zr 4d": {"electrons_per_atom": 2.8, "centre_eV": -3.18, "lower_mark_eV": null, "upper_mark_eV": -0.9}, "Te 5s": {"electrons_per_atom": 1.7, "centre_eV": -11.44, "lower_mark_eV": -11.9, "upper_mark_eV": -10.1}, "Te 5p": {"electrons_per_atom": 4.6, "centre_eV": -3.03, "lower_mark_eV": -4.4, "upper_mark_eV": -1.7}}, "states_at_the_fermi_level_per_eV_per_atom": 0.43, "mean_states_per_eV_per_atom_in_ranges_from_the_fermi_level": {"−1.5 to 0 eV": 0.42, "−0.3 to 0 eV": 0.3, "0 to 0.3 eV": 0.52, "0 to 1.5 eV": 0.78}, "shares_at_the_fermi_level_percent": {"Zr 4d": 41, "Pu 5f": 41, "Te 5p": 8, "Pu 6d": 6, "the rest": 4}, "states_at_the_fermi_level_per_eV_per_atom_of_its_element": {"Pu 6d": 0.27, "Pu 5f": 1.93, "Zr 4d": 0.98, "Te 5s": 0.004, "Te 5p": 0.062}}, "ground_state": {"method": "r²SCAN+rVV10", "program": "our DFT code", "energy_above_hull_meV_per_atom": 31, "magnetic_order": "antiferromagnetic", "kind_of_order_is_decided_in_this_method": false}, "notes_on_the_results": {"notes": ["Part of Pu 6d lies far down, among the s bands, which pull its lower mark down to −11.5 eV, and can pull its centre too, which comes out at −4.50 eV, so neither is given as a value.", "Part of Zr 4d lies far down, among the s bands, which pull its lower mark down to −7.4 eV, so that isn't given as a value.", "Within 1.5 eV of the Fermi level the density of states, per eV and atom and averaged over about 0.1 eV, is highest (1.05) at +0.45 eV. It stays above half of that from +0.18 to +1.43 eV. Within 1.5 eV of the Fermi level it is lowest (0.067) at −0.30 eV.", "The remaining notes are on the crystal's structure and ground state.", "The magnetic order is undecided, since the lowest states are too close to rank with confidence."]}, "run_times": {"this_property": ["Our DFT code, r²SCAN+rVV10 single point with density of states, with its SCF unconverged (22 atoms, 108 k-points, 605-point k-mesh for the density of states, spin-polarised): 15 min on 16 vCPUs (Intel Xeon).", "Our DFT code, r²SCAN+rVV10 single point with density of states (22 atoms, 108 k-points, 605-point k-mesh for the density of states, spin-polarised): 20 min on 32 vCPUs (Intel Xeon).", "Together these used 15 vCPU-hours."]}}